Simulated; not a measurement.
{"title": "Hf dissolved in Ru₂Al₃", "series": ["Guests in Ru₂Al₃, on the Al site", "Guests in Ru₂Al₃, on the Ru site", "Hf in intermetallic compounds, on a host atom's site"], "method": "Plane-wave PAW DFT in our DFT code, in a neutral periodic cell of the ideal crystal, of fixed size, at 0 K, with no zero-point energy or spin–orbit coupling. The learned potential PET-MAD-S 1.6 proposed starting structures, and gives none of the values. r²SCAN relaxed them with quicker settings: a 2×2×2 k-mesh, a smearing of 0.2 eV, coarser grids, larger cores for a host's late metals, and plane waves that fade out around 390 eV. r²SCAN's energies are single points at those structures, on a 5×5×5 mesh (interpolated from a coarser one) with that cutoff at 450 eV and a search for lower electronic and magnetic states, and are extrapolated from a smearing of 0.1 eV to none. PBEsol, RPBE and optB86b-vdW gave single points on the coarse mesh, with spin only where r²SCAN has moments and with those structures stretched to each one's own lattice, and take r²SCAN's correction for the mesh.", "definitions": "A solution energy is that of putting one guest atom in the crystal, and is positive where that costs energy. The guest comes from hexagonal close-packed Hf. A removed host atom goes to a reservoir at either of two limits. Each is where the host meets that pure element (hexagonal close-packed Ru; face-centred cubic Al) or, if that comes first, where the other element's vacancies cost nothing. Each method has its own limits, which are named as in r²SCAN. These are outer bounds, which ignore antisites, the host's other compounds and any that the guest would form. A relaxation volume is by how much the defect would swell the crystal at a fixed shape (which the bulk modulus also assumes), from the cell's pressure. The strain energy is roughly what that swelling would take off the solution energy, and hasn't been taken off. A route's highest saddle includes the making of any vacancy, and so is its activation energy in equilibrium, along its easiest direction. Routes and sites that aren't listed aren't compared, and may be lower.", "known_errors": "These solution energies haven't been checked against measurements. In compounds, activation energies were on average 51% off the measured ones, and 9 of 10 were too high. That misses our mark for the values. In tests, a final mesh 1.6 times as dense moved 9 solution energies by 0.03 eV on average (0.9% of their size, and 0.06 eV at most). Cells of twice the size moved 15 solution energies by 0.05 eV on average (1.4% of their size, and 0.19 eV at most). VASP in our DFT code's place moved 9 solution energies by 0.01 eV on average (0.3% of their size, and 0.03 eV at most).", "doubts": ["Some of these results are doubtful; see the notes after them."], "host": {"name": "Ru₂Al₃", "structure": "Os₂Al₃ type", "space_group": "I4/mmm (139)", "r²SCAN lattice constants, Å": [3.077, 3.077, 14.287], "r²SCAN bulk modulus, GPa": 194, "supercell": "125 sites, at least 13.01 Å from their images", "formation energy, eV per atom": {"r²SCAN": -0.77, "PBEsol": -0.67, "RPBE": -0.67, "optB86b-vdW": -0.67}, "r²SCAN mean Bader charges, e": {"Ru": -2.96, "Al": 1.98}, "r²SCAN chemical potentials, in eV from the pure elements'": {"Ru-rich": {"Ru": 0.0, "Al": -1.28}, "Al-rich": {"Ru": -1.91, "Al": 0.0}}}, "sites": {"on the Ru site": {"solution energy, eV": {"against pure Ru": {"r²SCAN": 1.51, "PBEsol": 1.33, "RPBE": 1.4, "optB86b-vdW": 1.38}, "Ru-rich": {"r²SCAN": 1.51, "PBEsol": 1.33, "RPBE": 1.4, "optB86b-vdW": 1.38}, "Al-rich": {"r²SCAN": -0.41, "PBEsol": -0.35, "RPBE": -0.29, "optB86b-vdW": -0.29}}, "agreement": "r²SCAN, PBEsol, RPBE and optB86b-vdW put its value against pure Ru from 1.33 to 1.51 eV, a spread of 12% of r²SCAN's value.", "in r²SCAN": {"guest's nearest atoms' distances, Å": {"Ru": [2.62, 2.99, 2.99, 2.99, 2.99], "Al": [2.76, 2.76, 2.76, 2.76, 2.76, 2.76, 2.76, 2.76, 3.14]}, "guest's Bader charge, e": 1.08, "guest's Bader volume, Å³": 14.3, "guest's moment, μB": 0.0, "relaxation volume, Å³": 10.9, "those distances in the perfect crystal, Å": {"Al": [2.51, 2.51, 2.51, 2.51, 2.65, 2.65, 2.65, 2.65, 2.86], "Ru": [3.02, 3.08, 3.08, 3.08, 3.08]}, "guest's distance from the site, Å": 0.24, "largest move of a host atom, Å": 0.25, "strain energy of the fixed cell, eV": 0.04, "atoms around the guest (x y z from it, Å)": "Ru 0.00 0.00 -2.62; Al 1.70 1.70 -1.35; Al -1.70 1.70 -1.35; Al 1.70 -1.70 -1.35; Al -1.70 -1.70 -1.35; Al 1.60 1.60 1.59; Al -1.60 1.60 1.59; Al -1.60 -1.60 1.59; Al 1.60 -1.60 1.59; Ru 0.00 2.98 0.24; Ru 2.98 0.00 0.24; Ru -2.98 0.00 0.24; Ru 0.00 -2.98 0.24; Al 0.00 0.00 3.14"}}, "on the Al site": {"solution energy, eV": {"against pure Al": {"r²SCAN": -0.34, "PBEsol": -0.36, "RPBE": -0.31, "optB86b-vdW": -0.38}, "Ru-rich": {"r²SCAN": -1.62, "PBEsol": -1.47, "RPBE": -1.43, "optB86b-vdW": -1.5}, "Al-rich": {"r²SCAN": -0.34, "PBEsol": -0.36, "RPBE": -0.31, "optB86b-vdW": -0.38}}, "agreement": "r²SCAN, PBEsol, RPBE and optB86b-vdW put its value against pure Al from -0.38 to -0.31 eV, a spread of 21% of r²SCAN's value.", "in r²SCAN": {"guest's nearest atoms' distances, Å": {"Ru": [2.7, 2.7, 2.7, 2.7, 2.7, 2.7, 2.7, 2.7], "Al": [2.85, 2.85, 3.08, 3.08, 3.08, 3.08]}, "guest's Bader charge, e": 1.62, "guest's Bader volume, Å³": 11.7, "guest's moment, μB": 0.0, "relaxation volume, Å³": 7.9, "those distances in the perfect crystal, Å": {"Ru": [2.65, 2.65, 2.65, 2.65, 2.65, 2.65, 2.65, 2.65], "Al": [2.77, 2.77, 3.08, 3.08, 3.08, 3.08]}, "guest's distance from the site, Å": 0.0, "largest move of a host atom, Å": 0.08, "strain energy of the fixed cell, eV": 0.02, "atoms around the guest (x y z from it, Å)": "Ru -1.56 1.56 -1.56; Ru -1.56 1.56 1.56; Ru -1.56 -1.56 1.56; Ru -1.56 -1.56 -1.56; Ru 1.56 1.56 -1.56; Ru 1.56 -1.56 -1.56; Ru 1.56 -1.56 1.56; Ru 1.56 1.56 1.56; Al 0.00 0.00 -2.85; Al 0.00 0.00 2.85; Al 0.00 -3.08 0.00; Al -3.08 0.00 0.00; Al 0.00 3.08 0.00; Al 3.08 0.00 0.00", "each Wyckoff site's energy over the lowest, with the quicker settings, eV": [["2a", 0.0], ["4e", 0.65]]}}}, "compared": {"Ru-rich": {"lowest of these sites": {"r²SCAN": "Al site", "PBEsol": "Al site", "RPBE": "Al site", "optB86b-vdW": "Al site"}, "each route's highest saddle over the guest on its lowest site, eV": {"by Ru vacancies": {"r²SCAN": 8.64, "PBEsol": 8.11, "RPBE": 7.79, "optB86b-vdW": 8.01}, "by Al vacancies": {"r²SCAN": 3.5, "PBEsol": 3.38, "RPBE": 3.06, "optB86b-vdW": 3.2}}, "lowest of these routes": {"r²SCAN": "by Al vacancies", "PBEsol": "by Al vacancies", "RPBE": "by Al vacancies", "optB86b-vdW": "by Al vacancies"}}, "Al-rich": {"lowest of these sites": {"r²SCAN": "Ru site", "PBEsol": "Al site", "RPBE": "Al site", "optB86b-vdW": "Al site"}, "each route's highest saddle over the guest on its lowest site, eV": {"by Ru vacancies": {"PBEsol": 3.64, "RPBE": 3.3, "optB86b-vdW": 3.55}, "by Al vacancies": {"r²SCAN": 4.84, "PBEsol": 4.5, "RPBE": 4.18, "optB86b-vdW": 4.31}}, "lowest of these routes": {"r²SCAN": "by Ru vacancies", "PBEsol": "by Ru vacancies", "RPBE": "by Ru vacancies", "optB86b-vdW": "by Ru vacancies"}}}, "notes_on_the_results": {"doubts": ["The route by Ru vacancies has doubts, which its own record lists.", "The route by Al vacancies has doubts, which its own record lists."]}, "run_times": ["r²SCAN relaxation of the perfect supercell, in our DFT code (125 atoms): 48 s on 16 vCPUs (AMD EPYC).", "r²SCAN single points at the full cutoff, on the fine mesh with a search for lower electronic states, and on the coarse mesh, in our DFT code, 3 runs (125 atoms): 29 to 35 s each on one H100.", "single points in PBEsol, RPBE, optB86b-vdW, in our DFT code, 3 runs (125 atoms): 9 to 12 s each on one H100.", "relaxations of a reference crystal or molecule in each functional, in our DFT code, 8 runs (1 to 5 atoms): 5 to 53 s each on 8 vCPUs (AMD EPYC).", "a search for single sites' forms with the learned potential PET-MAD-S 1.6, which only proposes structures, 2 runs (125 atoms): 130 to 167 s each on 4 vCPUs (AMD EPYC).", "r²SCAN relaxations of one site, in our DFT code, 2 runs (125 atoms): 65 to 107 s each on 8 vCPUs (AMD EPYC 9755)."]}